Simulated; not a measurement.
{"formula": "Sr2Pt3AuSb4", "space_group": "P-4m2", "property": "Mössbauer parameters", "of": {"nucleus": "121Sb"}, "method": {"name": "r²SCAN", "program": "dft", "known_error": "In our tests its isomer shifts missed 16 measured ones by 0.5 mm/s on average, and its quadrupole couplings missed 83 measured ones of various elements, three of them Sb's, by 10% in the median."}, "notes": ["The parameters are for atoms at rest. Velocities are for the γ ray of 37.13 keV. The coupling is eQVzz, for the ground level's tabulated quadrupole moment Q of −543 mb (Stone, IAEA, INDC(NDS)-0833, 2021). A site's number counts its element's sites in the structure's order.", "The isomer shift is against InSb, from the density at the nucleus by a straight line that is fitted to the measured shifts of 16 sites. In our tests that line put InSb itself at +0.47 mm/s, and not at zero. How well it ranks similar crystals hasn't been tested.", "Spin–orbit coupling is left out, which can move the gradients at and beside Pt, Au and Sb. In our tests it moved some heavy elements' by next to nothing, and Bi's in Bi₂Se₃ by over half."], "caution": "Some of these results are doubtful; see the notes after them.", "structure": {"cell": {"a": 4.716, "c": 10.734}, "sites": [["Sr", "2g", 0, 0.5, 0.2417], ["Pt", "1a", 0, 0, 0], ["Pt", "2g", 0, 0.5, 0.621], ["Au", "1b", 0.5, 0.5, 0], ["Sb", "1c", 0.5, 0.5, 0.5], ["Sb", "1d", 0, 0, 0.5], ["Sb", "2g", 0, 0.5, 0.8662]], "relaxed_in": "r²SCAN", "starting_structure": "a calculated one from the Alexandria database"}, "values": {"sites": {"Sb1": {"isomer_shift_mm_per_s": -0.51, "quadrupole_coupling_mm_per_s": 6.03, "Vzz_1e21_V_per_m2": -13.8, "asymmetry": 0, "Vzz_axis": "along c"}, "Sb2": {"isomer_shift_mm_per_s": -0.58, "quadrupole_coupling_mm_per_s": 6.05, "Vzz_1e21_V_per_m2": -13.8, "asymmetry": 0, "Vzz_axis": "along c"}, "Sb3": {"isomer_shift_mm_per_s": 1.11, "quadrupole_coupling_mm_per_s": -1.05, "Vzz_1e21_V_per_m2": 2.39, "asymmetry": 0.29, "Vzz_axis": "at right angles to c"}}, "mean_isomer_shift_mm_per_s": 0.28}, "ground_state": {"method": "r²SCAN", "program": "dft", "energy_above_hull_meV_per_atom": 37, "magnetic_order": "none"}, "notes_on_the_results": {"notes": ["At Sb3, a coarser mesh of k-points changes the quadrupole coupling by 0.07 mm/s.", "By Löwdin's projections, Sb1's valence shell holds 1.64 s and 3.33 p electrons, of which the p orbital along the axis of Vzz holds 1.23 electrons, and the two across it 1.05 each on average; Sb2's valence shell holds 1.65 s and 3.33 p electrons, of which the p orbital along the axis of Vzz holds 1.23 electrons, and the two across it 1.05 each on average; Sb3's valence shell holds 1.57 s and 3.59 p electrons, of which the p orbital along the axis of Vzz holds 1.22 electrons, and the two across it 1.19 each on average. These counts move charge from anions to cations, so they compare only between sites with like neighbours, and to about 0.03 electron. In our tests an imbalance of under 0.2 electron followed the gradient poorly. In a few test crystals an s electron was worth about −19 mm/s of shift, and a p electron +1."]}, "run_times": {"this_property": ["r²SCAN single point with electric field gradients (10 atoms, 1,620 k-points): 20 s on 16 vCPUs (AMD EPYC).", "r²SCAN single point with electric field gradients (10 atoms, 768 k-points): 53 s on 4 vCPUs (AMD EPYC).", "r²SCAN single point (10 atoms, 384 k-points): 42 s on 4 vCPUs (AMD EPYC).", "Together these used 12 vCPU-minutes."]}}